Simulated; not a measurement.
{"material": "amorphous SiO₂/largely crystalline HfO₂ with an oxide layer of 50% Bi and 50% Zr", "family": "dipole layers between amorphous silica and largely crystalline hafnia", "design": {"dopant": "Bi", "codopant": "Zr", "share": 50}, "added_cations_1e14_per_cm2": {"Bi": 3.63, "Zr": 3.63}, "method": "Learned potentials made this structure. NEP89 quenched the two films, and PET-MAD relaxed them, and then, with every mass set to 25 u, melted the middle of the stack at 5000 K, held it at 3200 K for 4.5 ps, cooled it to 1400 K in 9 ps and then to 100 K, and relaxed it. r²SCAN at 500 eV (PAW, Γ point, dipole correction) then relaxed it for up to 12 steps, towards 0.12 eV/Å. Atoms tagged 0 stayed where the potentials put them, and those tagged 2 moved as one body. The undoped stacks' and crystalline oxides' values were calculated beforehand in the DFT code, with the same PAW files. A threshold shift is the vacuum step of a blank, which is the same stack with a layer of HfO₂, less this stack's.", "check_against_measurements": "This method missed its check: for six elements, differences between mean shifts were 0.32 V off, where 0.25 was allowed and predicting no change gives 0.44. That supports a large change's direction, and not its size. The other quantities are unchecked. No measured shift was compared for Bi. No measured shift was compared for Zr.", "limits": "There is no silicon channel, gate metal or fixed charge, and the layer was put at the interface by hand. The potentials have no explicit long-range electrostatics. PET-MAD's energies favour large dipoles more than r²SCAN's do, so it probably exaggerates differences between layers. The slab's free faces can set its gap. The melt's height is fixed by an assumed volume for each oxide, which the added thickness mostly repeats.", "note": "This is one small glass. Its step scatters from glass to glass by 0.6 to 1.2 V, depending on the layer, so only the mean of many is a prediction. A state's shares are as the DFT code divides it among the atoms, and another division would give other shares.", "zero_of_the_shifts": "The blank only adds HfO₂ to HfO₂, which should shift nothing, yet its vacuum step lies 0.26 ± 0.05 V from that of the stack with no layer, for an unknown cause. So the zero of these shifts is unsure by about that much, and those from the blank were mostly more negative than the measured ones.", "threshold_shift_of_all_cells_V": {"mean": -0.333, "standard_error": 0.068, "cells": 127, "mean_from_the_stack_with_no_layer": -0.069}, "r2SCAN": {"vacuum_step_hafnia_less_silica_eV": -0.834, "slab_gap_eV": 3.328, "highest_filled_state_shares": {"O": 0.93, "Si": 0.01, "Hf": 0.03, "Bi": 0.04, "Zr": 0.0}, "lowest_empty_state_shares": {"O": 0.45, "Si": 0.01, "Hf": 0.04, "Bi": 0.42, "Zr": 0.08}, "threshold_shift_V": 0.1, "largest_force_left_eV_per_angstrom": 0.096, "dopants": {"Bi": {"effective_coordination_number": 3.22, "oxygen_bond_angstrom": 2.164, "share_of_its_oxygens_on_Si": 0.67, "share_of_its_oxygens_on_Hf": 0.42}, "Zr": {"effective_coordination_number": 4.83, "oxygen_bond_angstrom": 2.072, "share_of_its_oxygens_on_Si": 0.37, "share_of_its_oxygens_on_Hf": 0.53}}, "Si_O_Si_bridges": 39, "oxygens_on_one_Si": 19, "O_O_bonds": 0}, "structure_from_the_learned_potentials": {"cell_angstrom": [10.5, 10.5, 30.0], "elements": "O O Si O O O O O O O Si O O O Si Si O O Si Si O O Si Si O O Si O Si Si O Si Si Si Si Si O Si Si O Si O Si O O O O O Si O O O O O O Si O O O O O O O Si O O Si O O O O O O Hf Hf Hf O O O Hf O O O O O Hf O O O Hf Hf Hf O O O Hf O O O O O Hf O O O O O O O Hf O O O O Hf O Hf O O Hf Hf O O O Hf O O O O O Hf O Hf Hf Hf Hf O Hf O O O Hf O Hf Bi O O O Zr O O O O Bi Zr O Zr O O Zr Bi O Bi O O O", "tags": "1010001011010010111101101000001110001111111110101111000010000010000101112211222121112211111212222121121221212212111112122111222222211112111222211111111111111111111111", "positions_angstrom": [[8.818, 9.188, 10.204], [10.096, 2.97, 6.329], [1.279, 9.348, 12.867], [10.276, 7.886, 8.453], [8.275, 9.634, 7.809], [0.673, 5.413, 7.571], [8.037, 3.486, 10.579], [6.567, 9.819, 5.664], [1.251, 6.025, 9.937], [2.513, 9.202, 11.838], [7.968, 6.648, 6.678], [3.478, 0.769, 10.524], [10.433, 0.871, 7.874], [6.603, 4.826, 8.67], [6.352, 4.925, 12.94], [10.237, 1.318, 6.319], [1.054, 7.868, 13.482], [6.718, 6.076, 14.033], [4.065, 3.129, 13.835], [1.494, 4.791, 11.011], [8.426, 7.992, 5.822], [4.345, 2.04, 12.654], [7.905, 3.635, 18.979], [3.906, 7.888, 8.228], [5.042, 9.753, 11.976], [9.047, 0.356, 5.695], [1.273, 0.52, 8.705], [5.052, 3.951, 6.849], [8.095, 9.594, 6.196], [8.754, 8.41, 8.761], [4.804, 4.576, 13.455], [3.782, 9.714, 10.95], [3.147, 2.302, 9.975], [2.573, 0.771, 6.165], [4.541, 2.48, 7.3], [5.128, 10.182, 6.33], [3.253, 6.626, 14.449], [7.615, 0.776, 15.228], [9.945, 10.286, 10.702], [7.097, 3.48, 13.172], [6.69, 4.383, 10.244], [5.63, 8.409, 15.105], [1.758, 6.418, 13.806], [2.74, 3.729, 10.706], [1.752, 5.542, 12.426], [2.347, 10.496, 7.601], [4.614, 2.207, 15.053], [4.578, 6.407, 8.079], [9.556, 3.035, 10.229], [0.163, 3.821, 11.112], [6.636, 5.533, 11.429], [5.549, 3.384, 10.747], [7.896, 7.128, 8.247], [5.435, 1.147, 7.011], [3.135, 2.264, 6.504], [9.962, 4.317, 7.292], [9.544, 1.386, 10.546], [4.354, 2.448, 8.906], [2.32, 7.533, 7.99], [6.473, 6.124, 6.321], [8.878, 5.3, 6.568], [1.109, 0.936, 5.484], [3.998, 8.679, 9.689], [0.96, 6.769, 8.465], [9.624, 3.639, 8.738], [4.681, 8.892, 7.215], [5.628, 5.337, 7.472], [1.713, 1.976, 9.258], [3.78, 10.468, 5.405], [10.366, 9.856, 12.2], [9.146, 0.773, 14.768], [0.818, 10.017, 9.856], [5.753, 5.613, 22.584], [7.008, 2.111, 24.165], [0.491, 5.752, 20.378], [0.063, 2.138, 20.323], [8.476, 5.615, 22.771], [5.754, 2.112, 22.583], [5.716, 0.362, 24.54], [5.862, 8.986, 17.201], [5.714, 7.368, 24.54], [9.768, 0.316, 20.979], [7.642, 5.359, 19.155], [2.4, 5.407, 20.134], [0.461, 3.864, 24.532], [9.592, 7.363, 23.058], [4.454, 9.012, 18.938], [2.455, 8.688, 17.58], [1.395, 3.025, 19.14], [5.776, 8.904, 20.489], [3.442, 7.035, 18.851], [7.01, 9.11, 24.165], [7.068, 7.282, 20.623], [3.228, 2.114, 22.78], [5.756, 9.108, 22.582], [9.59, 3.863, 23.057], [0.462, 0.363, 24.533], [9.766, 7.377, 20.924], [8.478, 9.112, 22.772], [3.412, 3.632, 17.074], [7.132, 2.098, 16.008], [4.34, 7.366, 23.07], [5.097, 0.32, 20.907], [8.157, 7.362, 24.588], [2.902, 3.864, 24.592], [4.509, 7.309, 20.861], [5.714, 3.866, 24.54], [4.122, 1.94, 18.901], [8.155, 3.863, 24.584], [1.753, 9.112, 24.165], [10.079, 4.018, 20.965], [0.46, 7.363, 24.533], [8.686, 3.897, 17.537], [4.915, 0.286, 16.996], [5.156, 2.488, 16.934], [10.141, 6.21, 18.575], [3.07, 0.069, 18.349], [0.504, 5.607, 22.576], [7.886, 7.384, 16.967], [1.754, 5.611, 24.164], [7.009, 5.613, 24.165], [4.714, 5.388, 18.996], [1.682, 0.196, 19.817], [7.039, 9.057, 18.88], [9.591, 0.364, 23.059], [3.226, 9.116, 22.779], [2.902, 0.364, 24.594], [3.226, 5.615, 22.778], [0.501, 2.111, 22.578], [8.157, 0.362, 24.587], [4.342, 0.364, 23.071], [7.071, 3.675, 20.671], [6.054, 5.503, 20.488], [0.408, 9.221, 20.406], [8.41, 7.341, 19.017], [4.342, 3.866, 23.068], [8.864, 2.358, 19.428], [5.653, 2.202, 20.4], [4.424, 3.698, 20.901], [0.503, 9.109, 22.577], [8.474, 2.112, 22.771], [1.755, 2.113, 24.164], [2.9, 7.364, 24.593], [3.173, 3.867, 19.116], [6.37, 1.832, 11.911], [6.631, 0.454, 13.957], [1.644, 7.71, 19.752], [9.92, 8.802, 18.695], [0.783, 7.664, 17.49], [1.629, 10.465, 13.992], [1.958, 0.72, 16.917], [2.15, 5.993, 17.504], [10.46, 8.985, 16.032], [4.645, 10.165, 14.087], [0.57, 0.675, 15.538], [2.605, 3.615, 14.315], [1.695, 4.165, 15.997], [5.871, 4.495, 16.182], [0.842, 5.766, 14.999], [5.053, 6.352, 15.315], [8.577, 8.334, 15.238], [7.521, 9.965, 16.221], [7.939, 4.13, 15.676], [4.845, 7.198, 17.168], [6.47, 2.81, 18.535], [0.45, 2.688, 15.803]]}, "structure_after_r2SCAN": {"cell_angstrom": [10.5, 10.5, 30.0], "elements": "O O Si O O O O O O O Si O O O Si Si O O Si Si O O Si Si O O Si O Si Si O Si Si Si Si Si O Si Si O Si O Si O O O O O Si O O O O O O Si O O O O O O O Si O O Si O O O O O O Hf Hf Hf O O O Hf O O O O O Hf O O O Hf Hf Hf O O O Hf O O O O O Hf O O O O O O O Hf O O O O Hf O Hf O O Hf Hf O O O Hf O O O O O Hf O Hf Hf Hf Hf O Hf O O O Hf O Hf Bi O O O Zr O O O O Bi Zr O Zr O O Zr Bi O Bi O O O", "tags": "1010001011010010111101101000001110001111111110101111000010000010000101112211222121112211111212222121121221212212111112122111222222211112111222211111111111111111111111", "positions_angstrom": [[8.817, 9.178, 10.206], [10.096, 2.97, 6.329], [1.281, 9.29, 12.866], [10.276, 7.886, 8.453], [8.275, 9.634, 7.809], [0.673, 5.413, 7.571], [8.034, 3.445, 10.554], [6.567, 9.819, 5.664], [1.249, 6.017, 9.935], [2.504, 9.171, 11.824], [7.968, 6.648, 6.678], [3.469, 0.738, 10.492], [10.433, 0.871, 7.874], [6.603, 4.826, 8.67], [6.386, 4.811, 12.946], [10.237, 1.318, 6.319], [1.059, 7.802, 13.46], [6.763, 5.928, 14.066], [4.068, 3.021, 13.82], [1.487, 4.772, 11.004], [8.426, 7.992, 5.822], [4.329, 1.985, 12.598], [7.879, 3.361, 18.983], [3.906, 7.888, 8.228], [5.037, 9.712, 11.962], [9.047, 0.356, 5.695], [1.273, 0.52, 8.705], [5.052, 3.951, 6.849], [8.095, 9.594, 6.196], [8.754, 8.41, 8.761], [4.836, 4.469, 13.475], [3.775, 9.691, 10.945], [3.149, 2.288, 9.978], [2.573, 0.771, 6.165], [4.541, 2.48, 7.3], [5.128, 10.182, 6.33], [3.246, 6.52, 14.44], [7.605, 0.592, 15.222], [9.955, 10.267, 10.706], [7.116, 3.36, 13.154], [6.688, 4.339, 10.238], [5.608, 8.236, 15.086], [1.743, 6.352, 13.817], [2.738, 3.721, 10.698], [1.726, 5.487, 12.434], [2.347, 10.496, 7.601], [4.593, 2.045, 15.009], [4.578, 6.407, 8.079], [9.555, 3.014, 10.223], [0.154, 3.807, 11.105], [6.644, 5.464, 11.45], [5.555, 3.333, 10.74], [7.896, 7.128, 8.247], [5.435, 1.147, 7.011], [3.135, 2.264, 6.504], [9.962, 4.317, 7.292], [9.558, 1.368, 10.552], [4.354, 2.448, 8.906], [2.32, 7.533, 7.99], [6.473, 6.124, 6.321], [8.878, 5.3, 6.568], [1.109, 0.936, 5.484], [4.003, 8.658, 9.686], [0.96, 6.769, 8.465], [9.624, 3.639, 8.738], [4.681, 8.892, 7.215], [5.628, 5.337, 7.472], [1.714, 1.975, 9.254], [3.78, 10.468, 5.405], [10.377, 9.816, 12.195], [9.14, 0.61, 14.784], [0.817, 10.007, 9.844], [5.743, 5.323, 22.561], [6.998, 1.821, 24.142], [0.459, 5.469, 20.34], [0.019, 1.862, 20.32], [8.466, 5.325, 22.747], [5.744, 1.821, 22.56], [5.706, 0.072, 24.517], [5.847, 8.776, 17.174], [5.704, 7.078, 24.516], [9.755, 0.027, 20.958], [7.626, 5.094, 19.148], [2.374, 5.16, 20.095], [0.451, 3.573, 24.508], [9.583, 7.073, 23.035], [4.439, 8.767, 18.903], [2.435, 8.45, 17.543], [1.393, 2.743, 19.196], [5.75, 8.634, 20.46], [3.428, 6.783, 18.82], [7.0, 8.82, 24.142], [7.048, 7.02, 20.591], [3.219, 1.824, 22.756], [5.747, 8.818, 22.558], [9.581, 3.573, 23.034], [0.452, 0.072, 24.509], [9.75, 7.09, 20.896], [8.468, 8.822, 22.748], [3.372, 3.387, 17.075], [7.1, 1.91, 15.992], [4.33, 7.076, 23.046], [5.058, 0.042, 20.883], [8.148, 7.071, 24.565], [2.893, 3.573, 24.568], [4.493, 7.038, 20.828], [5.705, 3.575, 24.517], [4.114, 1.674, 18.881], [8.146, 3.573, 24.56], [1.743, 8.822, 24.142], [10.031, 3.742, 20.94], [0.451, 7.073, 24.509], [8.673, 3.631, 17.55], [4.882, 0.061, 16.929], [5.129, 2.284, 16.909], [10.132, 5.955, 18.527], [3.046, -0.181, 18.351], [0.494, 5.317, 22.552], [7.875, 7.159, 16.912], [1.744, 5.321, 24.141], [7.0, 5.323, 24.142], [4.692, 5.129, 18.971], [1.69, -0.102, 19.823], [7.016, 8.798, 18.851], [9.582, 0.074, 23.036], [3.216, 8.826, 22.756], [2.892, 0.074, 24.571], [3.217, 5.325, 22.755], [0.491, 1.821, 22.554], [8.148, 0.072, 24.564], [4.332, 0.074, 23.047], [7.052, 3.402, 20.651], [6.029, 5.242, 20.463], [0.395, 8.938, 20.388], [8.388, 7.08, 18.979], [4.333, 3.576, 23.045], [8.83, 2.06, 19.406], [5.634, 1.922, 20.377], [4.408, 3.419, 20.881], [0.493, 8.818, 22.554], [8.464, 1.822, 22.748], [1.745, 1.823, 24.14], [2.891, 7.073, 24.569], [3.153, 3.596, 19.127], [6.35, 1.745, 11.892], [6.634, 0.297, 13.935], [1.611, 7.434, 19.686], [9.892, 8.538, 18.682], [0.768, 7.434, 17.45], [1.636, 10.37, 14.019], [1.912, 0.514, 16.962], [2.149, 5.756, 17.458], [10.443, 8.806, 16.033], [4.654, 10.027, 14.104], [0.555, 0.548, 15.568], [2.621, 3.535, 14.299], [1.707, 4.051, 15.988], [5.858, 4.307, 16.18], [0.827, 5.707, 15.016], [5.052, 6.177, 15.288], [8.592, 8.158, 15.211], [7.504, 9.772, 16.204], [7.931, 3.95, 15.707], [4.85, 6.973, 17.145], [6.438, 2.56, 18.514], [0.471, 2.559, 15.826]]}, "run_times": ["melt and quench of 2 cells with the learned potential PET-MAD, 64 runs (166 atoms): 2,964 to 5,564 s each on 4 vCPUs (AMD EPYC).", "r²SCAN relaxation, 128 runs (166 atoms): 110 to 725 s each on 16 vCPUs (AMD EPYC, Intel Xeon).", "HSE06 single point, 4 runs (166 atoms): 494 to 808 s each on 16 vCPUs (AMD EPYC, Intel Xeon)."]}